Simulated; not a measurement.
{"formula": "K2TlNi3F12", "space_group": "R-3m", "property": "electric field gradients and quadrupole couplings", "method": {"name": "r²SCAN+U (U = 2.4 eV on Ni)", "program": "our DFT code", "known_error": "These runs use our DFT code's usual PAW data, as the ground state did."}, "notes": ["The gradients are for atoms at rest. Vzz is the tensor's principal value of largest size. A coupling is the size of eQVzz/h, for the isotope's tabulated quadrupole moment Q (Stone, IAEA, INDC(NDS)-0833, 2021). A site's number counts its element's sites in the structure's order.", "Spin–orbit coupling is left out, which can move the gradients at and beside Tl. In our tests it moved some heavy elements' by next to nothing, and Bi's in Bi₂Se₃ by over half.", "We haven't compared a gradient at Tl with measurement, so the known error doesn't cover it.", "The gradients are those of the magnetic state, whose order, uneven filling of the orbitals or slight distortion can give a site a gradient or an asymmetry that the structure's symmetry forbids. Where it makes a site's atoms differ, the largest is given. An NQR line leaves out the hyperfine field of that order, which would split it.", "The remaining notes are on the crystal's structure and ground state.", "r²SCAN+U can choose the wrong magnetic order, or give one to a crystal that really has none."], "caution": "Some of these results are doubtful; see the notes after them.", "values": {"sites": {"K": {"Vzz_1e21_V_per_m2": -0.23, "asymmetry": 0.0, "Vzz_axis": "along c", "isotope": "39K", "quadrupole_coupling_size_MHz": 0.336, "highest_NQR_line_MHz": 0.168}, "Tl": {"Vzz_1e21_V_per_m2": 27.2, "asymmetry": 0.0}, "Ni": {"Vzz_1e21_V_per_m2": -2.38, "asymmetry": 0.29, "isotope": "61Ni", "quadrupole_coupling_size_MHz": 9.31, "highest_NQR_line_MHz": 4.72}, "F1": {"Vzz_1e21_V_per_m2": 14.5, "asymmetry": 0.22}, "F2": {"Vzz_1e21_V_per_m2": 9.1, "asymmetry": 0.82}}}, "structure": {"cell": {"a": 7.232, "c": 17.813}, "sites": [["K", "6c", 0, 0, 0.383], ["Tl", "3a", 0, 0, 0], ["Ni", "9d", 0.5, 0, 0.5], ["F", "18h", 0.1301, 0.8699, 0.1712], ["F", "18h", 0.1566, 0.8434, 0.9455]], "relaxed_in": "r²SCAN+U (U = 2.4 eV on Ni)", "starting_structure": "a calculated one from the Alexandria database"}, "ground_state": {"method": "r²SCAN+U", "program": "our DFT code", "energy_above_hull_meV_per_atom": 52, "magnetic_order": "ferromagnetic", "kind_of_order_is_decided_in_this_method": false}, "notes_on_the_results": {"notes": ["The gradient at Ni is less sure than the known error says. In our repeats of gradients over 0.3 × 10²¹ V/m² that passed our other checks, our DFT code's and VASP's sizes differed by over a quarter at 17 of 48 sites of Ni, against 4% of the sites of most other elements.", "At Tl, Ni, F1 and F2, a coarser mesh of k-points may change the gradient by up to a quarter, or by 0.04 × 10²¹ V/m² where it is small.", "Where the asymmetry is near 1, Vzz's sign and axis say little.", "The remaining notes are on the crystal's structure and ground state.", "The magnetic order is undecided, since the lowest states are too close to rank with confidence.", "The electrons with a U may settle in several states, and this is the lowest that a search found in this cell.", "The crystal comes out as a metal with its U, which suits insulators: a U favours moments, and an order of charges or orbitals that would open a gap can be missed."]}, "run_times": {"this_property": ["Our DFT code, r²SCAN+U single point with electric field gradients (18 atoms, 9×9×9 k-mesh, spin-polarised): 53 s on 16 vCPUs (Intel Xeon).", "Our DFT code, r²SCAN+U single point with electric field gradients on a coarser k-mesh as a check (18 atoms, 7×7×7 k-mesh, spin-polarised): 89 s on 4 vCPUs (Intel Xeon).", "Together these used 20 vCPU-minutes."]}}